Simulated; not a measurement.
{"formula": "Tl2HfSe3", "space_group": "P2_1/m", "property": "point defect", "of": {"defect": "interstitial Se"}, "method": {"name": "r²SCAN+rVV10 supercell at one k-point, searched from several starting structures in PBEsol, corrected for its size, and set against HSE06's band edges", "program": "VASP 6.6.1, with our DFT code for the band edges and the permittivity, and pydefect 0.10.1 for the correction"}, "notes": ["Charges from 0 to −2 were calculated, in a supercell of 48 atoms whose images lie 11.3 Å apart. There, at one mean-value k-point, away from Γ, VASP relaxed nine defect structures with PBEsol, and then, with r²SCAN+rVV10, the best at each charge that the defect held. A relaxation stops, often at its first step in the second functional, once it is predicted to gain under 4 meV more in the first or 8 meV in the second, and that gain is counted. One that runs out of steps may have up to 50 meV left. The size correction (after Kumagai and Oba) uses a static permittivity of 21 to 29 by axis.", "Each charge's spin was chosen at a k-point that splits degenerate levels, and in PBEsol unless another came close there, so a higher one may be the true one. Only its likeliest places were calculated, so a lower one may have been missed. Only the nearest neighbours are listed, so longer bonds may be left out.", "The remaining notes are on the crystal's structure and ground state.", "Without spin–orbit coupling, a narrow gap in r²SCAN+rVV10 of a compound of Sb, Te, Hg or Tl can be too wide as well as too narrow.", "With spin–orbit coupling a gap in r²SCAN+rVV10 is usually too narrow, so it needn't be nearer the real one than the gap without."], "caution": "Some of these results are doubtful; see the notes after them.", "values": {"host_band_gap_eV": 1.02, "stable_charges": [0, -2], "further_charges_may_be_stable": true, "transition_levels": [{"charges": "0/-2", "above_valence_band_eV": 0.69, "below_conduction_band_eV": 0.34}], "formation_energy_with_fermi_level_at_valence_band_top_eV": {"0": 1.27, "-1": 2.16, "-2": 2.64}, "formation_energy_with_fermi_level_in_mid_gap_eV": 1.27, "growth_for_these_energies": {"favours_the_defect": "most", "chemical_potentials_from_elements_at_0_K_eV": {"Se": 0.0}, "in_equilibrium_with": ["elemental Se"]}, "opposite_growth": {"chemical_potentials_from_elements_at_0_K_eV": {"Se": -1.53}, "in_equilibrium_with": ["elemental Tl", "solid HfSe₂ from the Materials Project"], "adds_to_formation_energy_eV": 1.53}, "capture_of_a_carrier": {"charge_before": -1, "captures": "electron", "zero_phonon_line_eV": 0.54, "relaxation_energy_eV": 0.53, "mean_phonon_energy_meV": 15, "huang_rhys_factor": 36.1, "classical_barrier_to_nonradiative_capture_eV": 0.0, "emission_peak_if_radiative_eV": null, "emission_width_at_300_K_eV": null}}, "structure": {"cell": {"a": 8.146, "b": 3.882, "c": 10.623, "beta": 97.39}, "sites": [["Tl", "2e", 0.0639, 0.25, 0.1587], ["Tl", "2e", 0.7504, 0.25, 0.5038], ["Hf", "2e", 0.4101, 0.25, 0.8345], ["Se", "2e", 0.1307, 0.25, 0.69], ["Se", "2e", 0.4526, 0.25, 0.2891], ["Se", "2e", 0.6913, 0.25, 0.0139]], "relaxed_in": "r²SCAN+rVV10", "starting_structure": "a measured one from the Crystallography Open Database"}, "ground_state": {"method": "r²SCAN+rVV10", "program": "our DFT code", "energy_above_hull_meV_per_atom": 0, "magnetic_order": "none"}, "notes_on_the_results": {"notes": ["Aligned by the mean electrostatic potential, HSE06's valence-band top lies 0.08 eV below r²SCAN+rVV10's, and its conduction-band bottom 0.20 eV above r²SCAN+rVV10's, whose gap is 0.75 eV with the supercell's settings. These values leave out spin–orbit coupling, which narrows the ground state's gap by 0.13 eV. Unless it is said below, a deep level stays put while those edges move, so its depth changes by that edge's shift.", "The level (0/−2) takes more than one electron at once (negative U), and there the charge −1 lies 0.20 eV higher.", "At a charge of −2, it has 4 Tl at 2.72 to 3.09 Å and 2 Se at 3.22 to 3.25 Å, and 2 Tl atoms have moved 0.7 Å away from it. At a charge of 0, it has 1 Se at 2.38 Å and 1 Hf at 2.81 Å, and one Se atom has moved 0.8 Å away from it.", "At a charge of −1 the defect can capture an electron from the conduction-band bottom, which frees 0.54 eV. The atoms then move, by 9.0 amu^½ Å in mass-weighted distance, and give 0.53 eV to phonons, so the emission peaks at 0.01 eV. Of that relaxation, 0.08 eV is the correction for the cell's size, mostly for the ions' polarisation beyond it. The motion and its forces are only those within the cell. By the forces that set off that motion, the phonons' mean energy is 15 meV, and so the Huang–Rhys factor is 36. That makes the band 0.21 eV wide at half its height in the cold, and 0.39 eV at 300 K. The two states' parabolas cross 0.00 eV up, which is the classical barrier to capture without light. Any error in HSE06's gap passes into these energies. This capture is at the level (−1/−2), 0.49 eV above the valence-band top and 0.54 eV below the conduction-band bottom. That isn't among the levels above, since the state at a charge of −1 misses being stable by 0.20 eV where it comes nearest. In that state, with one unpaired electron and 60% of the atoms' spin on two Se, it has 2 Se at 2.74 to 3.13 Å and 3 Tl at 2.76 to 3.05 Å, and 2 Tl atoms have moved 0.8 to 0.9 Å away from it. Stiff modes rule the phonons' mean energy, so the Huang–Rhys factor is a lower bound. By these energies so much of what the capture frees goes to phonons that it would hardly give light, so its peak and width are only for information. In our tests in GaN, this method's emission peaks were 0.15 to 0.9 eV too low.", "At a charge of −2 at least one starting structure didn't settle, or rearranged the whole cell, and is left out. No run was made at a positive charge, since the search stops where PBEsol shows no level of the defect's own for more holes, so such a state isn't ruled out."], "on_the_method": {"known_error": "This sort of defect wasn't checked systematically, but donors' levels deeper than 0.1 eV were 0.4 eV from measured ones on average, and anion vacancies' 0.6 eV; formation energies were 0.5 eV off for Schottky and Frenkel pairs, nearly all in halides, and a like calculation of neutral oxygen vacancies was 0.8 eV off."}}, "run_times": {"this_property": ["Our DFT code, r²SCAN single point, 2 runs (12 atoms): 16 s (30 k-points) and 35 s (120 k-points) on 4 vCPUs (AMD EPYC).", "Our DFT code, r²SCAN single point with band energies (12 atoms, 72 k-points, bands at 137 k-points): 18 s on 16 vCPUs (AMD EPYC).", "Our DFT code, r²SCAN single point with band energies (12 atoms, 72 k-points, bands at 28 k-points): 30 s on 4 vCPUs (AMD EPYC).", "Our DFT code, HSE06 single point with band energies (12 atoms, 48 k-points, bands at 1 k-point): 3.3 min on 16 vCPUs (AMD EPYC).", "Our DFT code, r²SCAN single point with band energies (12 atoms, 70 k-points, bands at 4 k-points): 19 s on 4 vCPUs (AMD EPYC).", "Our DFT code, r²SCAN DFPT Γ-point phonons, permittivity and Born charges with their ground state (12 atoms, 72 k-points, 270-point k-mesh for the density and further k-points of its own for the field's response): 11 s on one H100 GPU.", "pydefect, finite-size charge corrections, 8 runs: 2 s each on 4 vCPUs, summing to 16 s.", "Its runs, timed or not, include those on the perfect crystal, and any on an element, but not those behind its hull of competing phases."]}}